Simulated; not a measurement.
{"formula": "PbCrPa2O8", "space_group": "Cmmm", "property": "refractive index and optical absorption", "method": {"name": "r²SCAN by independent particles, moved to HSE06's gap, without excitons, local fields, phonons or spin–orbit coupling", "program": "dft", "known_error": "We have no test on magnets, and in our tests on 54 other crystals with direct gaps over 1.2 eV, it missed the refractive index measured below the gap by 3% on average."}, "notes": ["HSE06 can hold up moments and open a false gap in a compound that is really a metal, as many with one d electron or a mixed valence are.", "The onsets share the error of HSE06's gap. In our tests on 44 magnetic insulators of 3d metals, HSE06 missed the measured gap, mostly an edge of absorption, by 0.7 eV on average, and was usually too wide.", "The remaining notes are on the crystal's structure and ground state.", "Few compounds of Pa have been made, so a missing competing phase is likelier than usual.", "r²SCAN can choose the wrong magnetic order, or give one to a crystal that really has none."], "caution": "Some of these results are doubtful; see the notes after them.", "structure": {"cell": {"a": 6.866, "b": 7.015, "c": 7.051}, "sites": [["Pb", "2a", 0, 0, 0], ["Cr", "2d", 0, 0, 0.5], ["Pa", "4l", 0, 0.5, 0.2596], ["O", "4i", 0, 0.3235, 0], ["O", "4j", 0, 0.2973, 0.5], ["O", "8o", 0.1913, 0, 0.2903]], "relaxed_in": "r²SCAN", "starting_structure": "a calculated one from the Alexandria database"}, "values": {"refractive_index_at_long_wavelengths": 3.02, "electronic_permittivity": 9.22, "refractive_index_at_589_nm": 1.77, "refractive_index_at_589_nm_by_polarisation": {"along a": 2.71, "along b": 1.73, "along c": 0.86}, "birefringence_at_long_wavelengths": 0.861, "birefringence_at_589_nm": 1.842, "abbe_number": null, "onset_of_direct_absorption_at_1_per_μm_eV": 0.79, "onset_above_band_gap_eV": 0.07, "onset_of_direct_absorption_at_10_per_μm_eV": 0.82, "direct_absorption_at_589_nm_per_μm": 9.3, "efficiency_of_an_ideal_solar_cell_0.5_μm_thick_by_direct_absorption_percent": 22.2}, "ground_state": {"method": "r²SCAN", "program": "dft", "energy_above_hull_meV_per_atom": 185, "magnetic_order": "antiferromagnetic"}, "notes_on_the_results": {"notes": ["Every transition is moved up by 0.56 eV, which makes the least direct gap 0.79 eV, as in HSE06. The band gap in HSE06 is 0.72 eV, and without phonons nothing is absorbed between the two.", "The transition across r²SCAN's least direct gap is weak: its Kane energy 2|p|²/m is 0.11 eV, as a mean over polarisations (0.00 along a, 0.33 along b and 0.00 along c). No transition at that point up to 3.0 eV higher has a mean Kane energy of 1 eV. But absorption is strong just above that gap, so the transition across the least direct gap doesn't describe the edge.", "Up to 8 eV, the mean ε₂, smoothed by 0.1 eV, has peaks of 6.7 at 0.9 eV, 8.9 at 1.5 eV and 6.2 at 6.2 eV.", "Light of 589 nm lies above the direct gap, so the index there is the real part of a complex one, which we haven't tested and which can change fast with the wavelength. The mean index rises by 0.5171 from 656 to 486 nm, for an Abbe number of 1.5, which doesn't count, since the crystal absorbs at or near those wavelengths.", "The mean indices, the absorption, its onsets and the efficiency are from n and k averaged over the three principal polarisations, whose permittivities are the eigenvalues of the complex tensor. The electronic permittivity is the mean of those eigenvalues in the static limit, and so needn't be the mean index squared. At 589 nm the three polarisations have indices of 0.86, 1.73 and 2.71, and coefficients 4πk/λ of 27, 0.53 and 0.96 per μm. Where the polarisations differ much, a real film or powder can be far from their mean, depending on its grains' size and orientation. Strong transitions at lower photon energies push at least one polarisation's ε₁ near or below zero there. Local fields and those transitions' lifetimes would move and weaken that resonance, so the values at this wavelength are only rough.", "Sunlight (AM1.5G) offers 59.6 mA/cm² above the band gap of 0.72 eV, of which a film 500 nm thick on a mirror, with no reflection at its front, absorbs 54.8 by direct transitions. With only the radiative loss of a perfect absorber with that gap, a film's efficiency would be 22.2%. That is as uncertain as the absorption near the edge.", "The shift exceeds the gap that it corrects, so the strength of the absorption near the edge is uncertain. Where that absorption is strong, the index is uncertain too, even at long wavelengths. In a magnet one shift for all transitions is crude, and those within an ion's own shell, which colour many such crystals, are missing. If p, d or f levels of Pb and Pa form a band edge, spin–orbit coupling mixes them, which can brighten a weak or forbidden transition, though not one that parity forbids. r²SCAN misplaces the f levels of Pa, so the transitions from or to them are unreliable.", "The remaining notes are on the crystal's structure and ground state.", "The ground state's band edges weren't searched for again with spin–orbit coupling, so its gap with that may be too wide.", "Without a U, the gap in r²SCAN of a compound with moments on an open d shell can be several times too narrow."]}, "run_times": {"this_property": ["HSE06 single point with band energies, 3 runs (48 atoms, 18 k-points, spin-polarised): from 17 min (bands at 8 k-points) to 21 min (bands at 7 k-points) on 32 vCPUs (Intel Xeon), summing to 58 min.", "PBEsol+U single point, 6 runs (48 atoms, 4 k-points, spin-polarised): 53 to 81 s each on 4 vCPUs (Intel Xeon), summing to 6.9 min.", "PBEsol+U search for the lowest filling of the orbitals (48 atoms, 4 k-points, spin-polarised, light settings): 1.9 min on 4 vCPUs (Intel Xeon).", "r²SCAN single point with independent-particle optics, 2 runs (48 atoms, 128 k-points, spin-polarised): 87 s (1 k-point for the optics, 171 empty bands) and 2.9 h (260 empty bands, k·p interpolation between the k-points) on 16 vCPUs.", "Together these used 79 vCPU-hours."]}}